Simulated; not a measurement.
{"formula": "Mn3Al4", "space_group": "C2/m", "property": "magnetic moments under pressure", "method": {"name": "r²SCAN, from cells of slightly less and more volume with the shape and atoms relaxed, at 0 K", "program": "dft", "known_error": "In our tests of r²SCAN on three strongly magnetic metals, the net moment's fall with pressure was within 12% of the measured one in two of them, but three times too small in YFe₂, and in 29 crystals whose d ln m/d ln V was 1 or more, another meta-GGA found no magnetic order in half, and typically differed by a factor of two in the rest."}, "notes": ["r²SCAN can give V, Cr or Mn moments that are too large, or that the real metal lacks, and may then make it far too soft. In one test, on ten metals in which a third or more of the atoms were of those elements and had at least 1 μB, three bulk moduli were 24 to 43% below the measured ones, and the rest within 18%.", "The remaining notes are on the crystal's structure and ground state.", "The crystal's structure is within 0.1 Å of space group Immm.", "r²SCAN can give a metal moments that are too large, or that the real one lacks, and can choose the wrong order.", "r²SCAN's large moments on Mn made several metals' volumes over 5% too large in our tests."], "caution": "The crystal's structure or ground state is in some doubt; see the notes after the results.", "structure": {"cell": {"a": 19.5, "b": 2.846, "c": 3.699, "beta": 100.58}, "sites": [["Mn", "2a", 0, 0, 0], ["Mn", "4i", 0.2849, 0, 0.2921], ["Al", "4i", 0.1453, 0, 0.1397], ["Al", "4i", 0.4305, 0, 0.4341]], "relaxed_in": "r²SCAN", "starting_structure": "a calculated one from the Alexandria database"}, "values": {"log_moment_slope_with_log_volume": 1.48, "hydrostatic_bulk_modulus_GPa": 70.9}, "ground_state": {"method": "r²SCAN", "program": "dft", "energy_above_hull_meV_per_atom": 121, "magnetic_order": "antiferromagnetic", "kind_of_order_is_decided_in_this_method": false}, "notes_on_the_results": {"notes": ["With 2% less and more volume (steps of 0.02 in ln V), and the shape and atoms relaxed, in the same magnetic order, the pressure changes by +1.49 and −1.34 GPa, which is a bulk modulus of 70.9 GPa. Each 1% of volume changes a by 0.17%, b by 0.39% and c by 0.45%, and the angles too.", "The integral of the spin density's size, which is 1.55 μB per atom, changes by −3.00% when squeezed and by +2.91% when stretched, so d ln m/d ln V is 1.48.", "The remaining notes are on the crystal's structure and ground state.", "The crystal's relaxation began in space group I4/mmm with 7 atoms in the primitive cell, and didn't keep that symmetry.", "The magnetic order is undecided, since the lowest states are too close to rank with confidence."]}, "run_times": {"this_property": ["r²SCAN relaxation in a fixed cell, 9 runs (14 atoms, 480 k-points, spin-polarised): from 18 s (1 step) to 44 s (4 steps) on 16 vCPUs (AMD EPYC), summing to 4.1 min."]}}